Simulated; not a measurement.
{"formula": "Pt3Cu5", "space_group": "C2/m", "property": "electric field gradients and quadrupole couplings", "method": {"name": "r²SCAN", "program": "dft", "known_error": "These runs use's own PAW data, which differ from the ground state's."}, "notes": ["The gradients are for atoms at rest. Vzz is the tensor's principal value of largest size. A coupling is the size of eQVzz/h, for the isotope's tabulated quadrupole moment Q (Stone, IAEA, INDC(NDS)-0833, 2021). A site's number counts its element's sites in the structure's order.", "Spin–orbit coupling is left out, which can move the gradients at and beside Pt. In our tests it moved some heavy elements' by next to nothing, and Bi's in Bi₂Se₃ by over half."], "caution": "Some of these results are doubtful; see the notes after them.", "structure": {"cell": {"a": 8.952, "b": 5.417, "c": 4.472, "beta": 105.88}, "sites": [["Pt", "2a", 0, 0, 0], ["Pt", "4i", 0.2539, 0, 0.5072], ["Cu", "2b", 0, 0.5, 0], ["Cu", "4e", 0.25, 0.25, 0], ["Cu", "4h", 0, 0.2536, 0.5]], "relaxed_in": "r²SCAN", "starting_structure": "a calculated one from the Alexandria database"}, "values": {"sites": {"Pt1": {"Vzz_1e21_V_per_m2": -5.89, "asymmetry": 0.35, "Vzz_axis": "towards a neighbouring Pt"}, "Pt2": {"Vzz_1e21_V_per_m2": 7.3, "asymmetry": 0.72, "Vzz_axis": "at 47° to its shortest bond (to Cu)"}, "Cu1": {"Vzz_1e21_V_per_m2": 1.57, "asymmetry": 0.58, "isotope": "63Cu", "quadrupole_coupling_size_MHz": 8.35, "highest_NQR_line_MHz": 4.4}, "Cu2": {"Vzz_1e21_V_per_m2": 1.65, "asymmetry": 0.39, "isotope": "63Cu", "quadrupole_coupling_size_MHz": 8.79, "highest_NQR_line_MHz": 4.5}, "Cu3": {"Vzz_1e21_V_per_m2": -1.1, "asymmetry": 0.04, "isotope": "63Cu", "quadrupole_coupling_size_MHz": 5.86, "highest_NQR_line_MHz": 2.93}}}, "ground_state": {"method": "r²SCAN", "program": "dft", "energy_above_hull_meV_per_atom": 18, "magnetic_order": "none"}, "notes_on_the_results": {"notes": ["By Löwdin's projections in the DFT code, Pt1's d orbitals hold 9.25 electrons, and dxy + dx²−y² − (dxz + dyz)/2 − dz² is +0.10, with z along the axis of Vzz; Pt2's d orbitals hold 9.19 electrons, and dxy + dx²−y² − (dxz + dyz)/2 − dz² is −0.09, with z along the axis of Vzz. These counts move charge from anions to cations, so they compare only between sites with like neighbours, and to about 0.03 electron. A positive imbalance makes Vzz more positive, but uneven p orbitals, which aren't counted, often outweigh it.", "The gradient at Pt1 and Pt2 is what is left of large parts that cancel.", "At Cu1, Cu2 and Cu3, a coarser mesh of k-points may change the gradient by up to a quarter, or by 0.04 × 10²¹ V/m² where it is small.", "We haven't compared a gradient at Pt1 and Pt2 with measurement, so the known error doesn't cover it."]}, "run_times": {"this_property": ["r²SCAN single point with electric field gradients (8 atoms, 3,888 k-points): 44 s on 16 vCPUs (Intel Xeon).", "r²SCAN single point with electric field gradients on a coarser k-mesh as a check (8 atoms, 1,728 k-points): 69 s on 4 vCPUs (Intel Xeon).", "r²SCAN single point (8 atoms, 900 k-points): 26 s on 16 vCPUs (Intel Xeon).", "Together these used 23 vCPU-minutes."]}}